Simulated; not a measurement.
{"material": "amorphous SiO₂/largely crystalline HfO₂ with an oxide layer of 50% Dy and 50% W", "family": "dipole layers between amorphous silica and largely crystalline hafnia", "design": {"dopant": "Dy", "codopant": "W", "share": 50}, "added_cations_1e14_per_cm2": {"Dy": 3.63, "W": 3.63}, "method": "Learned potentials made this structure. NEP89 quenched the two films, and PET-MAD relaxed them, and then, with every mass set to 25 u, melted the middle of the stack at 5000 K, held it at 3200 K for 4.5 ps, cooled it to 1400 K in 9 ps and then to 100 K, and relaxed it. r²SCAN in our DFT code at 500 eV (PAW, Γ point, dipole correction) then relaxed it for up to 12 steps, towards 0.12 eV/Å. Atoms tagged 0 stayed where the potentials put them, and those tagged 2 moved as one body. The undoped stacks' and crystalline oxides' values were calculated beforehand in our DFT code, with the same PAW files. A threshold shift is the vacuum step of a blank, which is the same stack with a layer of HfO₂, less this stack's. The learned potential is poor for open 4f shells, so it melted Y in place of Dy, and only the DFT relaxation tells the two apart. There Dy is trivalent, with its 4f electrons held in the core, so their levels are left out of the gap.", "check_against_measurements": "This method missed its check: for six elements, differences between mean shifts were 0.32 V off, where 0.25 was allowed and predicting no change gives 0.44. That supports a large change's direction, and not its size. The other quantities are unchecked. Measured with Dy alone, in other stacks: about −0.25 V from a 1 nm cap, of which an unknown share reached the interface (Van Elshocht et al., Journal of Vacuum Science and Technology B 27, 209, 2009). No measured shift was compared for W.", "limits": "There is no silicon channel, gate metal or fixed charge, and the layer was put at the interface by hand. The potentials have no explicit long-range electrostatics. PET-MAD's energies favour large dipoles more than r²SCAN's do, so it probably exaggerates differences between layers. The slab's free faces can set its gap. The melt's height is fixed by an assumed volume for each oxide, which the added thickness mostly repeats.", "note": "This is one small glass. Its step scatters from glass to glass by 0.6 to 1.2 V, depending on the layer, so only the mean of many is a prediction. A state's shares are as our DFT code divides it among the atoms, and another division would give other shares.", "caution": "Some of these results are doubtful; see the notes after them.", "zero_of_the_shifts": "The blank only adds HfO₂ to HfO₂, which should shift nothing, yet its vacuum step lies 0.26 ± 0.05 V from that of the stack with no layer, for an unknown cause. So the zero of these shifts is unsure by about that much, and those from the blank were mostly more negative than the measured ones.", "threshold_shift_of_all_cells_V": {"mean": -0.297, "standard_error": 0.073, "cells": 128, "mean_from_the_stack_with_no_layer": -0.032}, "r2SCAN": {"vacuum_step_hafnia_less_silica_eV": -1.065, "slab_gap_eV": 2.82, "highest_filled_state_shares": {"O": 0.96, "Si": 0.0, "Hf": 0.04, "Dy": 0.0, "W": 0.0}, "lowest_empty_state_shares": {"O": 0.4, "Si": 0.01, "Hf": 0.02, "Dy": 0.03, "W": 0.53}, "threshold_shift_V": -0.485, "largest_force_left_eV_per_angstrom": 0.078, "dopants": {"Dy": {"effective_coordination_number": 5.31, "oxygen_bond_angstrom": 2.249, "share_of_its_oxygens_on_Si": 0.3, "share_of_its_oxygens_on_Hf": 0.35}, "W": {"effective_coordination_number": 4.13, "oxygen_bond_angstrom": 1.801, "share_of_its_oxygens_on_Si": 0.28, "share_of_its_oxygens_on_Hf": 0.33}}, "Si_O_Si_bridges": 41, "oxygens_on_one_Si": 14, "O_O_bonds": 0}, "structure_from_the_learned_potentials": {"cell_angstrom": [10.5, 10.5, 30.0], "elements": "O O Si O O O O O O O Si O O O Si Si O O Si Si O O Si Si O O Si O Si Si O Si Si Si Si Si O Si Si O Si O Si O O O O O Si O O O O O O Si O O O O O O O Si O O Si O O O O O Hf O O Hf O O O O O Hf Hf Hf O Hf O O O O Hf O O O Hf O O Hf Hf O O O O O O O Hf O O O Hf Hf Hf O O O O O O O O Hf O O O Hf Hf Hf O Hf O Hf O O Hf O O O O Hf Hf Hf O O O O O O O O O O O Dy O O O Dy Dy O O W O O W O Dy W W O", "tags": "01011101001011010000100101111100011100000000010100001111011111011111100021121221221111222221221111221121121221112112212122112112122221121122122111111111111111111111111111", "positions_angstrom": [[8.918, 8.432, 8.481], [1.493, 2.01, 17.558], [9.775, 1.052, 7.248], [7.877, 10.162, 10.216], [10.191, 8.915, 10.674], [5.618, 0.423, 11.307], [4.837, 8.443, 8.079], [2.346, 6.994, 10.793], [6.283, 1.078, 8.695], [0.777, 1.049, 6.66], [7.571, 7.466, 12.469], [5.702, 6.305, 5.651], [6.215, 4.548, 10.735], [4.964, 6.726, 10.104], [7.134, 6.383, 6.523], [1.221, 3.553, 18.0], [3.78, 4.45, 5.396], [2.109, 9.531, 5.535], [1.842, 8.138, 6.377], [5.511, 2.351, 8.05], [8.735, 4.558, 11.51], [2.535, 3.349, 7.35], [4.111, 5.93, 6.047], [7.367, 3.708, 11.457], [6.579, 3.515, 7.827], [0.491, 0.735, 11.376], [0.443, 1.597, 10.003], [4.118, 5.129, 12.158], [0.268, 9.737, 11.914], [8.717, 8.8, 10.019], [4.159, 5.885, 7.671], [8.142, 3.76, 7.549], [2.794, 3.078, 8.919], [8.824, 6.58, 15.092], [1.683, 5.491, 10.727], [9.709, 4.409, 10.232], [8.94, 2.442, 6.948], [2.239, 0.499, 6.234], [9.228, 8.556, 6.891], [8.087, 7.658, 6.121], [5.133, 6.892, 8.514], [8.111, 5.044, 6.524], [3.501, 2.99, 6.085], [4.367, 2.756, 9.118], [4.866, 2.257, 6.575], [0.014, 3.048, 10.472], [2.849, 6.98, 5.728], [7.041, 3.761, 13.085], [3.508, 9.333, 8.409], [3.264, 0.193, 7.515], [6.653, 6.576, 8.065], [2.259, 8.384, 7.946], [8.028, 7.636, 10.931], [0.205, 5.645, 9.985], [1.385, 4.896, 12.178], [2.904, 8.415, 11.328], [0.204, 7.961, 6.433], [2.492, 4.432, 9.771], [7.458, 2.216, 10.86], [9.298, 10.369, 15.899], [3.995, 8.45, 12.554], [10.311, 7.062, 15.474], [8.663, 4.085, 9.06], [6.758, 0.838, 10.269], [3.3, 9.386, 10.056], [4.86, 4.486, 14.837], [5.324, 5.754, 11.367], [1.936, 1.794, 9.416], [8.599, 6.742, 13.499], [9.102, 10.183, 6.638], [2.8, 1.732, 5.303], [9.939, 0.973, 8.868], [10.296, 7.95, 24.271], [8.53, 10.201, 21.069], [3.522, 10.436, 14.675], [6.796, 2.702, 24.273], [3.457, 6.476, 19.696], [1.549, 3.996, 24.645], [3.296, 1.227, 22.883], [4.529, 2.613, 20.22], [10.294, 9.202, 22.687], [3.296, 2.701, 24.271], [8.671, 4.099, 17.467], [10.385, 9.718, 20.451], [10.333, 1.128, 19.583], [7.019, 6.004, 19.692], [8.546, 1.557, 24.697], [3.296, 6.478, 22.885], [6.797, 6.477, 22.885], [8.544, 9.246, 24.645], [8.546, 5.365, 23.172], [8.504, 2.689, 21.009], [10.297, 6.48, 22.881], [1.545, 1.555, 24.695], [10.449, 2.686, 20.841], [6.78, 7.888, 20.043], [2.603, 4.271, 18.358], [10.376, 6.075, 20.069], [3.296, 7.951, 24.272], [5.046, 1.555, 24.697], [1.397, 5.121, 21.012], [8.781, 5.866, 18.539], [10.295, 1.228, 22.884], [6.906, 3.045, 16.138], [6.335, 9.448, 17.886], [5.046, 6.805, 24.697], [2.381, 7.897, 18.98], [6.795, 9.201, 22.688], [10.295, 3.952, 22.691], [6.162, 6.722, 17.638], [6.689, 9.784, 20.438], [10.381, 0.614, 17.578], [6.797, 7.95, 24.272], [2.463, 2.51, 14.947], [5.473, 4.968, 20.742], [5.042, 3.996, 24.646], [8.542, 3.997, 24.647], [2.462, 7.785, 16.896], [6.796, 1.228, 22.885], [8.412, 5.179, 15.752], [8.548, 6.805, 24.697], [5.046, 0.115, 23.172], [1.53, 0.124, 21.166], [10.442, 3.822, 19.088], [3.296, 3.951, 22.687], [3.317, 4.422, 20.287], [6.587, 2.965, 20.54], [1.545, 0.115, 23.17], [8.891, 2.032, 17.406], [5.046, 5.365, 23.173], [5.045, 9.245, 24.645], [8.544, 0.116, 23.172], [6.796, 3.95, 22.689], [4.963, 0.018, 21.103], [3.248, 0.908, 20.373], [1.544, 9.246, 24.643], [4.304, 1.322, 16.958], [8.552, 5.664, 21.02], [3.296, 9.2, 22.688], [10.296, 2.701, 24.273], [1.239, 6.196, 16.465], [1.545, 5.366, 23.173], [1.545, 6.805, 24.697], [6.729, 1.13, 19.458], [0.423, 4.288, 16.745], [2.989, 9.854, 19.146], [6.221, 6.61, 12.44], [1.479, 10.436, 16.275], [7.868, 7.8, 15.746], [9.856, 9.67, 13.264], [2.029, 2.624, 20.484], [2.393, 6.13, 14.817], [0.907, 6.457, 18.411], [6.677, 1.151, 17.322], [4.933, 8.115, 15.484], [7.292, 8.966, 13.144], [0.767, 7.867, 20.428], [5.321, 10.142, 13.211], [2.815, 8.274, 14.68], [6.705, 10.178, 15.334], [10.19, 9.38, 18.488], [6.289, 8.15, 16.63], [5.233, 1.86, 14.056], [1.687, 9.048, 12.317], [8.385, 10.202, 14.385], [7.093, 3.922, 18.827], [2.813, 4.41, 13.613], [6.09, 3.301, 14.548], [2.851, 1.092, 15.932], [8.146, 1.273, 13.768]]}, "structure_after_r2SCAN": {"cell_angstrom": [10.5, 10.5, 30.0], "elements": "O O Si O O O O O O O Si O O O Si Si O O Si Si O O Si Si O O Si O Si Si O Si Si Si Si Si O Si Si O Si O Si O O O O O Si O O O O O O Si O O O O O O O Si O O Si O O O O O Hf O O Hf O O O O O Hf Hf Hf O Hf O O O O Hf O O O Hf O O Hf Hf O O O O O O O Hf O O O Hf Hf Hf O O O O O O O O Hf O O O Hf Hf Hf O Hf O Hf O O Hf O O O O Hf Hf Hf O O O O O O O O O O O Dy O O O Dy Dy O O W O O W O Dy W W O", "tags": "01011101001011010000100101111100011100000000010100001111011111011111100021121221221111222221221111221121121221112112212122112112122221121122122111111111111111111111111111", "positions_angstrom": [[8.918, 8.432, 8.481], [1.359, 1.806, 17.258], [9.775, 1.052, 7.248], [7.852, 10.146, 10.217], [10.12, 8.852, 10.685], [5.583, 0.458, 11.27], [4.837, 8.443, 8.079], [2.331, 6.999, 10.738], [6.283, 1.078, 8.695], [0.777, 1.049, 6.66], [7.481, 7.4, 12.354], [5.702, 6.305, 5.651], [6.264, 4.541, 10.642], [4.94, 6.71, 10.091], [7.134, 6.383, 6.523], [1.062, 3.358, 17.704], [3.78, 4.45, 5.396], [2.109, 9.531, 5.535], [1.842, 8.138, 6.377], [5.511, 2.351, 8.05], [8.759, 4.546, 11.492], [2.535, 3.349, 7.35], [4.111, 5.93, 6.047], [7.393, 3.696, 11.396], [6.579, 3.515, 7.827], [0.467, 0.706, 11.346], [0.447, 1.594, 9.991], [4.102, 4.968, 12.02], [0.223, 9.711, 11.879], [8.66, 8.775, 10.004], [4.159, 5.885, 7.671], [8.142, 3.76, 7.549], [2.794, 3.078, 8.919], [8.665, 6.43, 14.911], [1.662, 5.508, 10.662], [9.726, 4.413, 10.211], [8.94, 2.442, 6.948], [2.239, 0.499, 6.234], [9.228, 8.556, 6.891], [8.087, 7.658, 6.121], [5.133, 6.892, 8.514], [8.111, 5.044, 6.524], [3.501, 2.99, 6.085], [4.367, 2.756, 9.118], [4.866, 2.257, 6.575], [0.026, 3.049, 10.448], [2.849, 6.98, 5.728], [7.024, 3.723, 13.004], [3.508, 9.333, 8.409], [3.264, 0.193, 7.515], [6.653, 6.576, 8.065], [2.259, 8.384, 7.946], [7.908, 7.582, 10.813], [0.194, 5.656, 9.904], [1.324, 4.909, 12.097], [2.875, 8.409, 11.301], [0.204, 7.961, 6.433], [2.476, 4.447, 9.719], [7.496, 2.195, 10.829], [9.144, 9.99, 15.838], [3.956, 8.427, 12.511], [10.117, 6.921, 15.376], [8.663, 4.085, 9.06], [6.752, 0.838, 10.261], [3.273, 9.398, 10.044], [4.811, 4.504, 14.742], [5.301, 5.675, 11.296], [1.95, 1.788, 9.426], [8.57, 6.695, 13.317], [9.102, 10.183, 6.638], [2.8, 1.732, 5.303], [9.939, 0.973, 8.868], [10.119, 7.665, 23.97], [8.358, 9.915, 20.759], [3.432, 10.463, 14.459], [6.618, 2.417, 23.972], [3.238, 6.246, 19.454], [1.371, 3.71, 24.344], [3.118, 0.942, 22.583], [4.372, 2.367, 19.948], [10.117, 8.916, 22.386], [3.119, 2.415, 23.97], [8.535, 3.865, 17.189], [10.228, 9.462, 20.188], [10.153, 0.861, 19.301], [6.851, 5.745, 19.411], [8.369, 1.271, 24.397], [3.118, 6.192, 22.585], [6.62, 6.192, 22.584], [8.367, 8.96, 24.344], [8.369, 5.079, 22.872], [8.351, 2.393, 20.741], [10.12, 6.194, 22.581], [1.368, 1.269, 24.395], [10.283, 2.447, 20.541], [6.688, 7.618, 19.791], [2.458, 4.046, 18.058], [10.199, 5.819, 19.817], [3.119, 7.666, 23.972], [4.868, 1.269, 24.396], [1.203, 4.816, 20.723], [8.618, 5.631, 18.248], [10.118, 0.943, 22.584], [6.795, 2.957, 16.055], [6.289, 9.278, 17.764], [4.869, 6.519, 24.396], [2.162, 7.702, 18.783], [6.618, 8.915, 22.388], [10.118, 3.666, 22.39], [5.953, 6.554, 17.43], [6.517, 9.523, 20.134], [10.325, 0.35, 17.323], [6.62, 7.664, 23.971], [2.414, 2.508, 14.808], [5.296, 4.73, 20.46], [4.864, 3.71, 24.345], [8.365, 3.712, 24.346], [2.236, 7.643, 16.742], [6.619, 0.942, 22.585], [8.231, 4.984, 15.451], [8.371, 6.519, 24.397], [4.868, -0.171, 22.872], [1.375, -0.149, 20.861], [10.277, 3.573, 18.78], [3.118, 3.666, 22.387], [3.151, 4.182, 19.991], [6.431, 2.731, 20.297], [1.367, -0.17, 22.869], [8.803, 1.786, 17.128], [4.868, 5.08, 22.872], [4.868, 8.96, 24.345], [8.367, -0.169, 22.872], [6.618, 3.664, 22.389], [4.795, -0.256, 20.811], [3.104, 0.669, 20.091], [1.367, 8.96, 24.343], [4.193, 1.22, 16.783], [8.37, 5.361, 20.734], [3.119, 8.914, 22.387], [10.119, 2.416, 23.972], [1.094, 6.029, 16.245], [1.368, 5.08, 22.872], [1.367, 6.519, 24.397], [6.576, 0.919, 19.239], [0.285, 4.093, 16.443], [2.883, 9.647, 18.838], [6.14, 6.535, 12.408], [1.414, 10.245, 15.934], [7.628, 7.593, 15.513], [9.797, 9.65, 13.212], [1.858, 2.36, 20.135], [2.268, 6.146, 14.62], [0.757, 6.191, 18.19], [6.569, 1.005, 17.132], [4.672, 8.116, 15.456], [7.214, 8.91, 13.005], [0.564, 7.587, 20.232], [5.231, 10.11, 13.139], [2.561, 8.356, 14.665], [6.565, 10.019, 15.214], [10.359, 9.086, 18.221], [6.111, 8.011, 16.472], [5.187, 1.868, 13.964], [1.639, 9.027, 12.282], [8.271, 10.057, 14.292], [6.973, 3.667, 18.588], [2.764, 4.402, 13.516], [6.037, 3.309, 14.454], [2.747, 1.053, 15.752], [8.082, 1.194, 13.835]]}, "notes_on_the_results": {"known_limit": "Where our DFT code holds a lanthanide's 4f shell in the core, it uses pslibrary's PAW files with an added f projector. That projector was set by agreement with VASP, so a repeat in VASP isn't wholly independent. "}, "run_times": ["melt and quench of 2 cells with the learned potential PET-MAD, 64 runs (170 atoms): 2,054 to 5,430 s each on 4 vCPUs (AMD EPYC, Intel Xeon).", "r²SCAN relaxation in our DFT code, 128 runs (170 atoms): 115 to 960 s each on 16 vCPUs (AMD EPYC, Intel Xeon).", "HSE06 single point in our DFT code, 4 runs (170 atoms): 704 to 1,156 s each on 16 vCPUs (AMD EPYC, Intel Xeon)."]}